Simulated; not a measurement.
{"formula": "Mg3(PO4)2", "space_group": "P2_1/c", "property": "thermal expansion", "method": {"name": "the quasi-harmonic approximation to first order (Grüneisen's relation), by finite displacements in r²SCAN", "program": "The DFT code for the forces and stresses, with our own scripts for the phonons and their sums", "known_error": "In our test of r²SCAN on 31 insulators without moments, mostly simple and all bonded in three dimensions, the mean coefficient near 300 K was typically 9% from the measured one, and nine in ten were within 20%, while the seven whose axes were compared, all uniaxial, were typically 1 × 10⁻⁶/K off along an axis and 4 at worst, which a crystal that expands more may exceed."}, "notes": ["The phonons are frozen waves at 2 special wavevectors, in supercells of up to 52 atoms, with the crystal pulled and pushed by up to 0.8%.", "The modes and the stiffness are kept as at 0 K, so above 300 K a real crystal's coefficient usually rises further than these do.", "The full quasi-harmonic approximation, which lets the crystal soften as it swells and here, as a simplification, takes each frequency as a straight line in the strain, tends to overshoot in insulators.", "The listed modes are at the volume of 0 K, and their Grüneisen parameters are for pressure from all sides. A single mode's is less sure than a group's, above all at a low frequency.", "Left out are defects, melting and other changes of phase, and any anharmonicity beyond the modes' shift with strain.", "A mean coefficient is over the directions, and at one temperature unless a range is named. The bulk moduli are Reuss's bound. Those at 0 and 300 K are the static lattice's at those temperatures' volumes, so they have only the softening that comes from swelling. The modes are grouped by frequency, and their Grüneisen parameters are weighted by heat capacity. Those, the thermal pressures and any compliances are at the volume of 0 K with zero-point motion, and the mean coefficient is the thermal pressure over three times the modulus there.", "Wavevectors q are in the reciprocal axes of the conventional cell.", "The remaining notes are on the crystal's structure and ground state.", "The gap in r²SCAN is typically 20 to 30% too narrow, by our tests."], "caution": "Some of these results are doubtful; see the notes after them.", "structure": {"cell": {"a": 5.085, "b": 8.208, "c": 8.847, "beta": 120.93}, "sites": [["Mg", "2a", 0, 0, 0], ["Mg", "4e", 0.0119, 0.1435, 0.6077], ["P", "4e", 0.3364, 0.6952, 0.3011], ["O", "4e", 0.1825, 0.6354, 0.7395], ["O", "4e", 0.1922, 0.5753, 0.145], ["O", "4e", 0.26, 0.6449, 0.4417], ["O", "4e", 0.3172, 0.1988, 0.1233]], "relaxed_in": "r²SCAN", "starting_structure": "a measured one from the Crystallography Open Database"}, "values": {"mean_linear_expansion_at_300_K_1e-6_per_K": 7.7, "expansion_by_axis_at_300_K_1e-6_per_K": {"a": 1.3, "b": 14.2, "c": 4.3}, "principal_expansions_at_300_K_1e-6_per_K": [0.8, 8.2, 14.2], "mean_linear_expansion_by_temperature_1e-6_per_K": {"100 K": 2.4, "200 K": 5.9, "300 K": 7.7, "400 K": 8.7, "500 K": 9.3, "700 K": 9.9, "1000 K": 10.3, "1300 K": null}, "mean_linear_expansion_from_300_to_1000_K_1e-6_per_K": 9.5, "fully_quasi_harmonic_expansion_at_300_K_1e-6_per_K": 7.9, "mean_gruneisen_parameter_at_300_K": 0.79, "mean_frequency_by_third_of_the_modes_cm-1": {"lowest": 194, "middle": 416, "highest": 887}, "gruneisen_parameter_by_third_of_the_modes": {"lowest": 0.8, "middle": 0.9, "highest": 0.4}, "part_of_mean_expansion_by_third_of_the_modes_1e-6_per_K": {"lowest": 3.8, "middle": 3.4, "highest": 0.6}, "thermal_pressure_at_300_K_MPa_per_K": 1.7, "zero_point_swelling_percent_of_volume": 0.96, "volume_at_300_K_Å3_per_atom": 12.34, "density_at_300_K_g_per_cm3": 2.72, "static_bulk_modulus_GPa": 77, "bulk_modulus_at_0_K_GPa": 74, "bulk_modulus_at_300_K_GPa": 73, "heat_capacity_at_constant_pressure_at_300_K_J_per_K_mol_atoms": 16.3, "specific_heat_at_300_K_J_per_g_K": 0.804, "calculated_wavevectors": [{"at": "q = (0, 1/2, 0)", "percent_of_zone": 50.0, "modes_as_cm-1_and_gruneisen_parameter": [[72, 1.1], [72, 1.1], [85, 0.6], [85, 0.6], [115, -0.2], [115, -0.2], [153, 0.5], [153, 0.5], [160, 0.4], [160, 0.4], [175, 0.04], [175, 0.04], [194, 0.25], [194, 0.25], [208, 0.07], [208, 0.07], [219, 0.8], [219, 0.8], [232, 0.98], [232, 0.98], [254, 3.46], [254, 3.46], [270, 1.16], [270, 1.16], [284, 1.63], [284, 1.63], [302, 1.48], [302, 1.48], [315, 0.7], [315, 0.7], [327, 1.23], [327, 1.23], [352, 1.08], [352, 1.08], [370, 0.62], [370, 0.62], [375, 1.35], [375, 1.35], [427, 0.78], [427, 0.78], [436, 0.6], [436, 0.6], [463, 0.56], [463, 0.56], [477, 0.8], [477, 0.8], [495, 1.21], [495, 1.21], [512, 1.03], [512, 1.03], [570, 0.33], [570, 0.33], [580, 0.4], [580, 0.4], [615, 0.4], [615, 0.4], [636, 0.45], [636, 0.45], [637, 0.38], [637, 0.38], [653, 0.36], [653, 0.36], [976, 0.32], [976, 0.32], [983, 0.32], [983, 0.32], [1022, 0.29], [1022, 0.29], [1057, 0.46], [1057, 0.46], [1067, 0.48], [1067, 0.48], [1076, 0.44], [1076, 0.44], [1111, 0.31], [1111, 0.31], [1121, 0.45], [1121, 0.45]]}, {"at": "q = (1/2, 1/2, 1/2)", "percent_of_zone": 50.0, "modes_as_cm-1_and_gruneisen_parameter": [[129, 0.4], [129, 0.4], [132, 0.1], [132, 0.1], [137, -0.5], [137, -0.5], [162, 0.5], [162, 0.5], [179, 0.44], [179, 0.44], [190, 1.09], [190, 1.09], [203, 0.7], [203, 0.7], [214, 0.98], [214, 0.98], [219, 0.66], [219, 0.66], [255, 3.88], [255, 3.88], [256, 0.67], [256, 0.67], [267, 1.15], [267, 1.15], [284, 0.66], [284, 0.66], [299, 1.66], [299, 1.66], [311, 0.7], [311, 0.7], [323, 0.63], [323, 0.63], [359, 0.86], [359, 0.86], [359, 0.83], [359, 0.83], [395, 1.12], [395, 1.12], [401, 1.34], [401, 1.34], [414, 0.93], [414, 0.93], [464, 0.59], [464, 0.59], [475, 0.84], [475, 0.84], [507, 1.08], [507, 1.08], [517, 0.82], [517, 0.82], [579, 0.4], [579, 0.4], [583, 0.53], [583, 0.53], [603, 0.32], [603, 0.32], [617, 0.32], [617, 0.32], [648, 0.41], [648, 0.41], [648, 0.39], [648, 0.39], [971, 0.3], [971, 0.3], [981, 0.3], [981, 0.3], [1025, 0.39], [1025, 0.39], [1036, 0.29], [1036, 0.29], [1038, 0.45], [1038, 0.45], [1083, 0.47], [1083, 0.47], [1139, 0.44], [1139, 0.44], [1156, 0.39], [1156, 0.39]]}]}, "measured": ["The measured heat capacity is 16.39 J/(K·mol of atoms), at 298 K (quoted on the web site chemeo.com).", "Measured: bulk modulus 81.6 GPa (chopinite (Mg-sarcopside), Mg3(PO4)2-II, powder, 300 K, synchrotron energy-dispersive XRD).", "Measured: density 2.76 g/cm³ (farringtonite, calculated X-ray density).", "Measured: density 2.76 g/cm³ (farringtonite, calculated from X-ray cell).", "Measured: density 2.74 g/cm³ (monoclinic).", "Measured: heat capacity 213.47 J/(mol K), or 16.421 J/(K·mol of atoms) (298 K).", "Measured: heat capacity 213.47 J/(mol K) (298 K).", "Measured: linear thermal expansion coefficient 7.97 10⁻⁶/K (farringtonite, Mg3(PO4)2-I, 293 K, high-temperature powder XRD).", "Measured: volume 10.99 Å³/atom (diffraction).", "Measured: volume 12.24 Å³/atom (296 K, diffraction)."], "ground_state": {"method": "r²SCAN", "program": "dft", "energy_above_hull_meV_per_atom": 0, "magnetic_order": "none"}, "notes_on_the_results": {"notes": ["As a check, a set that samples the zone more coarsely (one special wavevector, in a supercell of 52 atoms) gives a mean coefficient of 7.8 × 10⁻⁶/K and a mean Grüneisen parameter of 0.80, both at 300 K. In one direction the two sets' coefficients differ by up to 1.0 × 10⁻⁶/K. Both sets were chosen by the learned potentials PET-MAD and PET-OMat, which give 14.1 and 10.4 × 10⁻⁶/K for the mean coefficient at 300 K, on structures that the potentials relaxed and DFT didn't.", "By 1300 K its length in one direction has changed by over 1.7%, beyond which this first-order theory isn't trusted. At face value, and if the crystal stays solid, its mean coefficient is 10.4 × 10⁻⁶/K at 1300 K, which isn't counted as a result.", "In the coarser set of wavevectors, the Grüneisen parameters of the groups of modes differ by up to 0.02, and their mean frequencies by up to 4%.", "Modes with a negative Grüneisen parameter cancel 2% of what the rest adds to the mean coefficient. In the coarser set that share is 1%.", "In so low a symmetry the expansion's principal directions needn't be the cell's axes. That of the lowest coefficient lies at 16° to a, 90° to b and 43° to c, and that of the highest at 90° to a, 0° to b and 90° to c. At the rate that holds at 300 K, β changes by −0.32° for each 1000 K.", "In DFT the crystal has no imaginary mode at the wavevectors that were calculated for these numbers, near the volume that zero-point motion gives it. It is stable throughout the zone in the learned potentials PET-MAD and PET-OMat, on structures that the potentials relaxed and DFT didn't.", "A separate calculation of its harmonic spectrum, by frozen waves, found no imaginary mode at its own wavevectors."]}, "run_times": {"this_property": ["The learned potential PET-OMAD, relaxation, and quasi-harmonic phonons in supercells (26-atom unit cell): 4.3 min on 16 vCPUs (AMD EPYC).", "The learned potential PET-MAD, relaxation, and quasi-harmonic phonons in supercells (26-atom unit cell): 5.1 min on 16 vCPUs (AMD EPYC).", "The learned potential PET-OMat, relaxation, and quasi-harmonic phonons in supercells (26-atom unit cell): 6.3 min on 16 vCPUs (AMD EPYC).", "r²SCAN single point, 556 runs: from 6 s (26 atoms, 72 k-points) to 33 s (52 atoms, 18 k-points) on 16 vCPUs, summing to 2.4 h.", "Together these used 42 vCPU-hours."]}}